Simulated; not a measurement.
{"subject": "A step of wet etching: the Si–O bond of Si(OH)₃–OSn(OH)₃, attacked in water by H₃PO₄, with 3 further water molecules", "context": "The cluster is a free molecule that stands for one site of a silicate of Sn, with no lattice to hold it. A metal starts with at most four neighbours here, fewer than it has in many solids, and so may react far more easily than its film. Its levels include its uptake of water, which is taken to be fast, so they aren't like for like with a nonmetal's. It can take up only the case's own few waters, which it shares with any second metal, so it may still have too few. The etchant is met in hot phosphoric acid. Clusters and etchants are crossed systematically, so this needn't be a workable etch, and one step's rate isn't a film's etch rate.", "cluster_smiles": "[OH][Sn]([OH])([OH])[O:2][Si:1](O)(O)O", "etchant_smiles": "[OH:3]P(O)(O)=O", "numbered_atoms": "1 is the centre, 2 leaves it, and 3 or an atom like it attacks. Protons on N, O, S and halogens are free to move, so the names are of the starting forms.", "total_charge": 0, "method": {"search": "A learned potential (OrbMol-v2), with a correction for the solvent that we fitted to DFT, searched at random for the complexes, intermediates and saddles, with protons passing directly or by way of the other molecules. It kept only paths on which the named etchant breaks the named bond, though a water may bind the centre too, and which leave the cluster's other bonds whole. So an attack by another of the molecules, on another bond or on a capping group may be faster. It also left out structures with a further bridge to a metal, which can be much lower. Most of that search ran on a quicker network that we taught to copy the potential, which then refined the lowest. A second search tried more of the waters on each metal, and other ways of sharing them and their protons, at the minima and saddles of the likelier paths, and a third did so again at those that then seemed to decide the barrier. DFT converged those that seemed clearly lower, and ωB97M-V chose among them. B3LYP-D4 binds each of a metal's ligands about 10 kJ/mol more weakly than ωB97M-V. That, and its liking for H₃O⁺, were then allowed for in choosing those forms, the paths and the side wells. All structures are closed shells, so no path by way of radicals, or of the solid's own electrons and holes, was searched.", "structures_and_vibrations": "B3LYP-D4 in PySCF, in a C-PCM continuum of water with SMD's radii (but at least 2 Å for metals), then converged the lowest candidates, followed each saddle downhill to both its ends by relaxations in short steps, and gave the vibrations, by differences of its forces. Its basis is def2-SVP on H to F, and def2-TZVP on heavier atoms without the main groups' f functions, with diffuse functions on N, chalcogens and halogens. Every structure, vibration and energy here is from DFT or beyond. ", "energies": "Final energies are single points by PySCF, in the def2-TZVPD basis with density fitting, in SMD's continuum of water at 25 °C, with SMD18's radii for Br and I and at least 2 Å for each metal. Elements past Kr have def2's scalar-relativistic core potentials, and there is no other relativity, no spin–orbit coupling and no counterpoise correction. The second continuum is C-PCM, with 1.2 times the van der Waals radii (1.32 Å for H, and at least 2.4 Å for metals) and no surface tensions. The values in a vacuum are on the same structures. There most ions with two or more negative charges don't bind their last electrons, which only the basis holds in. CCSD(T) is a composite estimate of its basis limit in a vacuum, with ωB97M-V's solvation energy added: Hartree–Fock in quadruple zeta, MP2's correlation extrapolated from triple and quadruple zeta (both by PySCF), and Psi4's DLPNO-CCSD(T) less its local MP2 in triple zeta, with its normal cut-offs, but for a tight one on pairs and looser ones on triples. The bases are jun-cc-pV(n+d)Z for H, B to F and Al to Cl, cc-pwCVnZ for the d block, and aug-cc-pwCVnZ less its highest diffuse shell for the heavier p block, with core potentials from Cu on. The d block's outer cores and the heavier p block's d shells are correlated, and other cores are frozen. On 14 small reactions of ours, the local approximation was 0.014 eV (0.6% of their mean size) from canonical CCSD(T) on average, and at most 0.04 eV (3%), and bound every complex a little too weakly.", "charges_and_bond_orders": "Charges, Wiberg's bond orders (both in intrinsic atomic orbitals) and frontier levels are ωB97M-V's in SMD. Atoms are numbered by their lines in that point's own structure, and angles are in degrees.", "free_energies": "A free energy adds to each method's energy the zero-point and thermal terms of a rigid rotor and harmonic oscillator, with Grimme's free-rotor entropy for soft modes, at 1 mol/L. Each state is the lowest arrangement that was found for it, with no symmetry number or entropy of conformers, so values are for one bond. Changes of conformer and of hydrogen bonds, the moves of protons away from an intermediate's centre or within the reactants' and products' complexes, and a metal's uptake of water are all taken to be fast.", "barriers_and_rates": "The barrier is the largest rise in free energy along the path, from the separate reactants, their complex, or any intermediate that is reached before that rise's top. B3LYP-D4, with estimated thermal terms, judges which minima off the path are so reached. But where such a minimum seemed deep enough to raise the barrier, and its way in lay within about 30 kJ/mol of that top, ωB97M-V at 25 °C settles it for all methods. Every method's barrier is along the path that is lowest by ωB97M-V, which needn't be its own lowest. Rates are Eyring's, with no tunnelling or recrossing. The continuum is that of pure water at 25 °C at every temperature, which is a rough stand-in for a hot or concentrated bath, and its own entropy is counted in the energy. Bringing molecules together costs a gas's entropy here, so a barrier from the separate reactants probably grows too fast with temperature, by roughly 15 kJ/mol in 100 K, and these rates give no reliable activation energy."}, "known_errors": "These calculations missed their check against measurements, in every method. On 31 measured rates of molecules in water, ωB97M-V's barriers are 13 kJ/mol (17%) off on average, which is over a hundredfold in rate. It orders 49 of 53 clearly different pairs of molecules' rates rightly, but its differences are about as far off as the measured ones are large. Against 19 etch rates of Si, Ge and their compounds, each taken as one site's barrier, it's 27 kJ/mol (30%) off, and orders only 16 of 21 clear pairs rightly, so it doesn't predict selectivities. Its 22 activation energies are 30 kJ/mol (51%) too low on average. No molecule tested an oxidation, fluoride's attack on Si, or any bond of Si or Ge but Si–O, and nothing tested HfO₂, ZrO₂, a low-k film or any III–V compound but AlN. For Si–O bonds, ωB97M-V's barriers are 13 kJ/mol (19%) too high on average for four methylsiloxanes with H₃O⁺ and OH⁻, but 30 (30%) too low against six etch rates of silica. In our own tests, three new searches in place of the one, with an earlier and less thorough way of following them up, moved 102 barriers by 4 kJ/mol (6%) on average, 13 of them by over 10, and by at most 26. Converging and vibrating the structures again in a triple-zeta basis on every atom moved 21 smaller cases' barriers by 1.2 kJ/mol (1.4%) on average, and by at most 4. The forces leave out the grid's response. Adding it, on a finer grid, moved 34 structures' free energies by 0.3 kJ/mol on average (0.4% of a typical barrier), and by at most 3.", "separate_reactants": {"about": "The zero of every level is the cluster alone at 1 mol/L, and the etchant together with its waters at 1 mol/L, each in the continuum. Its metal has taken up no more water there, so the other levels include any that it then binds.", "cluster": {"centre": "Si2", "centre's_charge": 1.94, "centre's_neighbours": [{"atoms": "Si2–O5", "group": "O(Sn), which leaves", "length_ang": 1.633, "bond_order": 0.76, "charge": -1.03, "hydrogen_bonds_accepted": 0}, {"atoms": "Si2–O1", "group": "OH", "length_ang": 1.639, "bond_order": 0.75, "charge": -0.93, "hydrogen_bonds_accepted": 0, "angle_from_the_leaving_atom": 109}, {"atoms": "Si2–O3", "group": "OH", "length_ang": 1.637, "bond_order": 0.74, "charge": -0.92, "hydrogen_bonds_accepted": 0, "angle_from_the_leaving_atom": 111}, {"atoms": "Si2–O4", "group": "OH", "length_ang": 1.636, "bond_order": 0.74, "charge": -0.92, "hydrogen_bonds_accepted": 0, "angle_from_the_leaving_atom": 112}], "highest_filled_eV": -11.236, "lowest_empty_eV": -0.272}, "etchant_with_its_waters": {"molecules": "H₃PO₄ + 3 H₂O", "highest_filled_eV": -11.023, "imaginary_modes_counted_as_real_per_cm": ["14i"]}}, "mechanism": "associative: the centre takes a new group, and the bond breaks afterwards", "lowest_path_found": [{"point": "the reactants' complex", "molecules": "SiSnH₁₁O₉⁺ + H₂PO₄⁻ + H₂O", "free_energy_at_25_C_kJ_per_mol": {"ωB97M-V": -45.0, "PBE0-D3(BJ)": -43.4, "r²SCAN-D4": -59.3, "LC-ωPBE-D3(BJ)": -46.5, "ωB97M-V in C-PCM": -51.6}, "energy_without_thermal_terms_by_ωB97M-V_kJ_per_mol": -123.6, "centre": "Si6", "centre's_charge": 1.93, "centre's_neighbours": [{"atoms": "Si6–O5", "group": "O(Sn), which leaves", "length_ang": 1.603, "bond_order": 0.81, "charge": -1.04, "hydrogen_bonds_accepted": 0}, {"atoms": "Si6–O7", "group": "OH", "length_ang": 1.659, "bond_order": 0.68, "charge": -0.89, "hydrogen_bonds_accepted": 1, "angle_from_the_leaving_atom": 105}, {"atoms": "Si6–O8", "group": "OH", "length_ang": 1.618, "bond_order": 0.81, "charge": -0.94, "hydrogen_bonds_accepted": 0, "angle_from_the_leaving_atom": 113}, {"atoms": "Si6–O9", "group": "OH", "length_ang": 1.655, "bond_order": 0.7, "charge": -0.89, "hydrogen_bonds_accepted": 1, "angle_from_the_leaving_atom": 112}]}, {"point": "saddle 1", "what": "Between the two ends of its descents, Si6–O14 forms.", "unstable_mode_per_cm": "142i", "that_mode_mostly_changes": ["Si6–O14"], "free_energy_at_25_C_kJ_per_mol": {"ωB97M-V": -6.8, "PBE0-D3(BJ)": 5.3, "r²SCAN-D4": -14.9, "LC-ωPBE-D3(BJ)": -3.2, "ωB97M-V in C-PCM": -7.7}, "energy_without_thermal_terms_by_ωB97M-V_kJ_per_mol": -98.0, "centre": "Si6", "centre's_charge": 1.87, "centre's_neighbours": [{"atoms": "Si6–O5", "group": "O(Sn), which leaves", "length_ang": 1.617, "bond_order": 0.77, "charge": -1.04, "hydrogen_bonds_accepted": 0}, {"atoms": "Si6–O7", "group": "OH", "length_ang": 1.737, "bond_order": 0.57, "charge": -0.86, "hydrogen_bonds_accepted": 2, "angle_from_the_leaving_atom": 96}, {"atoms": "Si6–O8", "group": "OH", "length_ang": 1.654, "bond_order": 0.73, "charge": -0.91, "hydrogen_bonds_accepted": 0, "angle_from_the_leaving_atom": 122}, {"atoms": "Si6–O9", "group": "OH", "length_ang": 1.655, "bond_order": 0.73, "charge": -0.91, "hydrogen_bonds_accepted": 0, "angle_from_the_leaving_atom": 116}, {"atoms": "Si6–O14", "group": "O(P)", "length_ang": 2.231, "bond_order": 0.24, "charge": -1.02, "hydrogen_bonds_accepted": 0, "angle_from_the_leaving_atom": 85}]}, {"point": "intermediate 1", "what": "an adduct", "molecules": "SiSnH₁₃PO₁₃ + H₂O", "free_energy_at_25_C_kJ_per_mol": {"ωB97M-V": -19.9, "PBE0-D3(BJ)": -8.6, "r²SCAN-D4": -29.3, "LC-ωPBE-D3(BJ)": -18.4, "ωB97M-V in C-PCM": -27.9}, "energy_without_thermal_terms_by_ωB97M-V_kJ_per_mol": -111.5, "centre": "Si6", "centre's_charge": 1.85, "centre's_neighbours": [{"atoms": "Si6–O5", "group": "O(Sn), which leaves", "length_ang": 1.631, "bond_order": 0.74, "charge": -1.04, "hydrogen_bonds_accepted": 0}, {"atoms": "Si6–O7", "group": "OH", "length_ang": 1.768, "bond_order": 0.52, "charge": -0.84, "hydrogen_bonds_accepted": 2, "angle_from_the_leaving_atom": 93}, {"atoms": "Si6–O8", "group": "OH", "length_ang": 1.669, "bond_order": 0.71, "charge": -0.92, "hydrogen_bonds_accepted": 0, "angle_from_the_leaving_atom": 122}, {"atoms": "Si6–O9", "group": "OH", "length_ang": 1.664, "bond_order": 0.72, "charge": -0.92, "hydrogen_bonds_accepted": 0, "angle_from_the_leaving_atom": 119}, {"atoms": "Si6–O14", "group": "O(P)", "length_ang": 1.984, "bond_order": 0.37, "charge": -0.99, "hydrogen_bonds_accepted": 0, "angle_from_the_leaving_atom": 88}]}, {"point": "saddle 2", "what": "Between the two ends of its descents, H20 moves from O4 to O7.", "unstable_mode_per_cm": "700i", "that_mode_mostly_changes": ["O4–H20", "O7–H20"], "free_energy_at_25_C_kJ_per_mol": {"ωB97M-V": -19.0, "PBE0-D3(BJ)": -10.0, "r²SCAN-D4": -33.0, "LC-ωPBE-D3(BJ)": -20.0, "ωB97M-V in C-PCM": -29.6}, "energy_without_thermal_terms_by_ωB97M-V_kJ_per_mol": -102.4, "note": "By ωB97M-V, with the thermal terms, it lies under a neighbouring minimum, and so is no barrier from that side.", "centre": "Si6", "centre's_charge": 1.85, "centre's_neighbours": [{"atoms": "Si6–O5", "group": "O(Sn), which leaves", "length_ang": 1.624, "bond_order": 0.76, "charge": -1.05, "hydrogen_bonds_accepted": 0}, {"atoms": "Si6–O7", "group": "OH₂", "length_ang": 1.872, "bond_order": 0.41, "charge": -0.75, "hydrogen_bonds_accepted": 1, "angle_from_the_leaving_atom": 89}, {"atoms": "Si6–O8", "group": "OH", "length_ang": 1.668, "bond_order": 0.71, "charge": -0.92, "hydrogen_bonds_accepted": 0, "angle_from_the_leaving_atom": 122}, {"atoms": "Si6–O9", "group": "OH", "length_ang": 1.66, "bond_order": 0.72, "charge": -0.92, "hydrogen_bonds_accepted": 0, "angle_from_the_leaving_atom": 120}, {"atoms": "Si6–O14", "group": "O(P)", "length_ang": 1.86, "bond_order": 0.45, "charge": -0.98, "hydrogen_bonds_accepted": 0, "angle_from_the_leaving_atom": 91}], "other_changing_bonds": [{"atoms": "O4–H20", "length_ang": 1.243, "bond_order": 0.39}, {"atoms": "O7–H20", "length_ang": 1.184, "bond_order": 0.44}]}, {"point": "intermediate 2", "what": "an adduct", "molecules": "SiSnH₁₃PO₁₃ + H₂O", "free_energy_at_25_C_kJ_per_mol": {"ωB97M-V": -8.7, "PBE0-D3(BJ)": 4.6, "r²SCAN-D4": -13.9, "LC-ωPBE-D3(BJ)": -6.5, "ωB97M-V in C-PCM": -9.8}, "energy_without_thermal_terms_by_ωB97M-V_kJ_per_mol": -103.7, "centre": "Si6", "centre's_charge": 1.86, "centre's_neighbours": [{"atoms": "Si6–O5", "group": "O(Sn), which leaves", "length_ang": 1.651, "bond_order": 0.72, "charge": -1.02, "hydrogen_bonds_accepted": 1}, {"atoms": "Si6–O7", "group": "OH₂", "length_ang": 1.926, "bond_order": 0.38, "charge": -0.71, "hydrogen_bonds_accepted": 0, "angle_from_the_leaving_atom": 91}, {"atoms": "Si6–O8", "group": "OH", "length_ang": 1.661, "bond_order": 0.72, "charge": -0.91, "hydrogen_bonds_accepted": 0, "angle_from_the_leaving_atom": 120}, {"atoms": "Si6–O9", "group": "OH", "length_ang": 1.657, "bond_order": 0.73, "charge": -0.91, "hydrogen_bonds_accepted": 0, "angle_from_the_leaving_atom": 117}, {"atoms": "Si6–O14", "group": "O(P)", "length_ang": 1.805, "bond_order": 0.5, "charge": -0.99, "hydrogen_bonds_accepted": 0, "angle_from_the_leaving_atom": 94}]}, {"point": "saddle 3", "what": "Between the two ends of its descents, H24 moves from O10 to O5.", "unstable_mode_per_cm": "817i", "that_mode_mostly_changes": ["O10–H24", "O5–H24"], "free_energy_at_25_C_kJ_per_mol": {"ωB97M-V": 5.6, "PBE0-D3(BJ)": 11.9, "r²SCAN-D4": -8.4, "LC-ωPBE-D3(BJ)": 3.6, "ωB97M-V in C-PCM": 7.6}, "energy_without_thermal_terms_by_ωB97M-V_kJ_per_mol": -84.9, "centre": "Si6", "centre's_charge": 1.87, "centre's_neighbours": [{"atoms": "Si6–O5", "group": "OH(Sn), which leaves", "length_ang": 1.691, "bond_order": 0.64, "charge": -0.93, "hydrogen_bonds_accepted": 0}, {"atoms": "Si6–O7", "group": "OH₂", "length_ang": 1.902, "bond_order": 0.39, "charge": -0.71, "hydrogen_bonds_accepted": 0, "angle_from_the_leaving_atom": 88}, {"atoms": "Si6–O8", "group": "OH", "length_ang": 1.656, "bond_order": 0.73, "charge": -0.91, "hydrogen_bonds_accepted": 0, "angle_from_the_leaving_atom": 119}, {"atoms": "Si6–O9", "group": "OH", "length_ang": 1.653, "bond_order": 0.74, "charge": -0.91, "hydrogen_bonds_accepted": 0, "angle_from_the_leaving_atom": 117}, {"atoms": "Si6–O14", "group": "O(P)", "length_ang": 1.781, "bond_order": 0.54, "charge": -1.0, "hydrogen_bonds_accepted": 0, "angle_from_the_leaving_atom": 93}], "other_changing_bonds": [{"atoms": "O5–H24", "length_ang": 1.193, "bond_order": 0.42}, {"atoms": "O10–H24", "length_ang": 1.226, "bond_order": 0.4}]}, {"point": "intermediate 3", "what": "an adduct", "molecules": "SiSnH₁₃PO₁₃ + H₂O", "free_energy_at_25_C_kJ_per_mol": {"ωB97M-V": -4.7, "PBE0-D3(BJ)": 4.5, "r²SCAN-D4": -16.3, "LC-ωPBE-D3(BJ)": -5.5, "ωB97M-V in C-PCM": -3.6}, "energy_without_thermal_terms_by_ωB97M-V_kJ_per_mol": -98.1, "centre": "Si6", "centre's_charge": 1.88, "centre's_neighbours": [{"atoms": "Si6–O5", "group": "OH(Sn), which leaves", "length_ang": 1.707, "bond_order": 0.59, "charge": -0.86, "hydrogen_bonds_accepted": 0}, {"atoms": "Si6–O7", "group": "OH₂", "length_ang": 1.913, "bond_order": 0.38, "charge": -0.7, "hydrogen_bonds_accepted": 0, "angle_from_the_leaving_atom": 85}, {"atoms": "Si6–O8", "group": "OH", "length_ang": 1.651, "bond_order": 0.75, "charge": -0.91, "hydrogen_bonds_accepted": 0, "angle_from_the_leaving_atom": 117}, {"atoms": "Si6–O9", "group": "OH", "length_ang": 1.648, "bond_order": 0.75, "charge": -0.9, "hydrogen_bonds_accepted": 0, "angle_from_the_leaving_atom": 119}, {"atoms": "Si6–O14", "group": "O(P)", "length_ang": 1.761, "bond_order": 0.55, "charge": -0.99, "hydrogen_bonds_accepted": 0, "angle_from_the_leaving_atom": 93}]}, {"point": "saddle 4", "what": "Between the two ends of its descents, H30 moves from O7 to O16.", "unstable_mode_per_cm": "602i", "that_mode_mostly_changes": ["O7–H30", "O16–H30"], "free_energy_at_25_C_kJ_per_mol": {"ωB97M-V": -2.7, "PBE0-D3(BJ)": 2.4, "r²SCAN-D4": -19.8, "LC-ωPBE-D3(BJ)": -7.2, "ωB97M-V in C-PCM": 0.6}, "energy_without_thermal_terms_by_ωB97M-V_kJ_per_mol": -89.2, "note": "By ωB97M-V, with the thermal terms, it lies under a neighbouring minimum, and so is no barrier from that side.", "centre": "Si6", "centre's_charge": 1.87, "centre's_neighbours": [{"atoms": "Si6–O5", "group": "OH(Sn), which leaves", "length_ang": 1.728, "bond_order": 0.56, "charge": -0.86, "hydrogen_bonds_accepted": 0}, {"atoms": "Si6–O7", "group": "OH", "length_ang": 1.809, "bond_order": 0.48, "charge": -0.79, "hydrogen_bonds_accepted": 1, "angle_from_the_leaving_atom": 86}, {"atoms": "Si6–O8", "group": "OH", "length_ang": 1.66, "bond_order": 0.73, "charge": -0.91, "hydrogen_bonds_accepted": 0, "angle_from_the_leaving_atom": 119}, {"atoms": "Si6–O9", "group": "OH", "length_ang": 1.655, "bond_order": 0.74, "charge": -0.91, "hydrogen_bonds_accepted": 0, "angle_from_the_leaving_atom": 118}, {"atoms": "Si6–O14", "group": "O(P)", "length_ang": 1.801, "bond_order": 0.52, "charge": -1.0, "hydrogen_bonds_accepted": 0, "angle_from_the_leaving_atom": 90}], "other_changing_bonds": [{"atoms": "O7–H30", "length_ang": 1.242, "bond_order": 0.39}, {"atoms": "O16–H30", "length_ang": 1.179, "bond_order": 0.45}]}, {"point": "intermediate 4", "what": "an adduct", "molecules": "SiSnH₁₃PO₁₃ + H₂O", "free_energy_at_25_C_kJ_per_mol": {"ωB97M-V": 2.1, "PBE0-D3(BJ)": 9.2, "r²SCAN-D4": -9.2, "LC-ωPBE-D3(BJ)": -0.5, "ωB97M-V in C-PCM": 10.6}, "energy_without_thermal_terms_by_ωB97M-V_kJ_per_mol": -90.6, "centre": "Si6", "centre's_charge": 1.89, "centre's_neighbours": [{"atoms": "Si6–O5", "group": "OH(Sn), which leaves", "length_ang": 1.894, "bond_order": 0.4, "charge": -0.83, "hydrogen_bonds_accepted": 0}, {"atoms": "Si6–O7", "group": "OH", "length_ang": 1.713, "bond_order": 0.64, "charge": -0.95, "hydrogen_bonds_accepted": 0, "angle_from_the_leaving_atom": 176}, {"atoms": "Si6–O8", "group": "OH", "length_ang": 1.681, "bond_order": 0.66, "charge": -0.86, "hydrogen_bonds_accepted": 1, "angle_from_the_leaving_atom": 84}, {"atoms": "Si6–O9", "group": "OH", "length_ang": 1.682, "bond_order": 0.68, "charge": -0.88, "hydrogen_bonds_accepted": 1, "angle_from_the_leaving_atom": 84}, {"atoms": "Si6–O14", "group": "O(P)", "length_ang": 1.678, "bond_order": 0.64, "charge": -0.99, "hydrogen_bonds_accepted": 0, "angle_from_the_leaving_atom": 89}]}, {"point": "saddle 5", "what": "Between the two ends of its descents, Si6–O5 breaks.", "unstable_mode_per_cm": "97i", "that_mode_mostly_changes": ["O5–Si6"], "free_energy_at_25_C_kJ_per_mol": {"ωB97M-V": 2.2, "PBE0-D3(BJ)": 14.6, "r²SCAN-D4": -4.8, "LC-ωPBE-D3(BJ)": 5.0, "ωB97M-V in C-PCM": -1.9}, "energy_without_thermal_terms_by_ωB97M-V_kJ_per_mol": -83.7, "centre": "Si6", "centre's_charge": 1.9, "centre's_neighbours": [{"atoms": "Si6–O5", "group": "OH(Sn), which leaves", "length_ang": 2.227, "bond_order": 0.23, "charge": -0.86, "hydrogen_bonds_accepted": 0}, {"atoms": "Si6–O7", "group": "OH", "length_ang": 1.663, "bond_order": 0.7, "charge": -0.88, "hydrogen_bonds_accepted": 1, "angle_from_the_leaving_atom": 77}, {"atoms": "Si6–O8", "group": "OH", "length_ang": 1.633, "bond_order": 0.77, "charge": -0.92, "hydrogen_bonds_accepted": 0, "angle_from_the_leaving_atom": 85}, {"atoms": "Si6–O9", "group": "OH", "length_ang": 1.678, "bond_order": 0.68, "charge": -0.94, "hydrogen_bonds_accepted": 0, "angle_from_the_leaving_atom": 172}, {"atoms": "Si6–O14", "group": "O(P)", "length_ang": 1.67, "bond_order": 0.63, "charge": -0.98, "hydrogen_bonds_accepted": 0, "angle_from_the_leaving_atom": 83}]}, {"point": "the products' complex", "molecules": "SiH₅PO₇ + SnH₈O₆ + H₂O", "free_energy_at_25_C_kJ_per_mol": {"ωB97M-V": -34.8, "PBE0-D3(BJ)": -32.7, "r²SCAN-D4": -50.2, "LC-ωPBE-D3(BJ)": -35.2, "ωB97M-V in C-PCM": -37.3}, "energy_without_thermal_terms_by_ωB97M-V_kJ_per_mol": -115.9, "centre": "Si6", "centre's_charge": 1.95, "centre's_neighbours": [{"atoms": "Si6–O5", "group": "OH(Sn), which leaves", "length_ang": 3.502, "bond_order": 0, "charge": -0.87, "hydrogen_bonds_accepted": 1}, {"atoms": "Si6–O7", "group": "OH", "length_ang": 1.629, "bond_order": 0.77, "charge": -0.93, "hydrogen_bonds_accepted": 0}, {"atoms": "Si6–O8", "group": "OH", "length_ang": 1.624, "bond_order": 0.76, "charge": -0.92, "hydrogen_bonds_accepted": 1}, {"atoms": "Si6–O9", "group": "OH", "length_ang": 1.624, "bond_order": 0.78, "charge": -0.91, "hydrogen_bonds_accepted": 0}, {"atoms": "Si6–O14", "group": "O(P)", "length_ang": 1.655, "bond_order": 0.66, "charge": -0.98, "hydrogen_bonds_accepted": 0}]}], "barrier": {"at_25_C_kJ_per_mol": {"ωB97M-V": 50.7, "PBE0-D3(BJ)": 58.0, "r²SCAN-D4": 54.5, "LC-ωPBE-D3(BJ)": 51.5, "ωB97M-V in C-PCM": 62.2}, "range_over_the_methods_kJ_per_mol": 11.5, "that_range_as_percent_of_ωB97M-V's_barrier": 23, "by_ωB97M-V_it_runs": "from the reactants' complex to saddle 3", "its_parts_by_ωB97M-V_kJ_per_mol": {"energy_in_a_vacuum": 56.2, "the_continuum": -17.5, "zero_point_energy": 3.9, "thermal_enthalpy": -5.1, "minus_T_times_entropy": 13.2}, "the_same_rise_by_the_structures'_B3LYP-D4_kJ_per_mol": 65.8}, "rates": [{"celsius": 25, "barrier_by_ωB97M-V_kJ_per_mol": 50.7, "log10_of_the_rate_per_second_with_1_mol_per_L_of_etchant": {"ωB97M-V": 3.9, "PBE0-D3(BJ)": 2.6, "r²SCAN-D4": 3.2, "LC-ωPBE-D3(BJ)": 3.8, "ωB97M-V in C-PCM": 1.9}}, {"celsius": 80, "barrier_by_ωB97M-V_kJ_per_mol": 52.5, "log10_of_the_rate_per_second_with_1_mol_per_L_of_etchant": {"ωB97M-V": 5.1, "PBE0-D3(BJ)": 4.2, "r²SCAN-D4": 4.7, "LC-ωPBE-D3(BJ)": 5.1, "ωB97M-V in C-PCM": 3.5}}, {"celsius": 160, "barrier_by_ωB97M-V_kJ_per_mol": 55.2, "log10_of_the_rate_per_second_with_1_mol_per_L_of_etchant": {"ωB97M-V": 6.3, "PBE0-D3(BJ)": 5.7, "r²SCAN-D4": 6.2, "LC-ωPBE-D3(BJ)": 6.4, "ωB97M-V in C-PCM": 5.1}}], "another_path": {"mechanism": "associative: the centre takes a new group, and the bond breaks afterwards", "points": ["the reactants' complex", "saddle 1", "intermediate 1", {"point": "saddle 6", "what": "Between the two ends of its descents, H24 moves from O10 to O5.", "unstable_mode_per_cm": "733i", "that_mode_mostly_changes": ["O10–H24", "O5–H24"], "free_energy_at_25_C_kJ_per_mol": {"ωB97M-V": 16.8, "PBE0-D3(BJ)": 19.5, "r²SCAN-D4": -1.9, "LC-ωPBE-D3(BJ)": 12.8, "ωB97M-V in C-PCM": 23.5}, "energy_without_thermal_terms_by_ωB97M-V_kJ_per_mol": -76.7, "centre": "Si6", "centre's_charge": 1.86, "centre's_neighbours": [{"atoms": "Si6–O5", "group": "OH(Sn), which leaves", "length_ang": 1.713, "bond_order": 0.6, "charge": -0.91, "hydrogen_bonds_accepted": 0}, {"atoms": "Si6–O7", "group": "OH", "length_ang": 1.78, "bond_order": 0.51, "charge": -0.83, "hydrogen_bonds_accepted": 2, "angle_from_the_leaving_atom": 88}, {"atoms": "Si6–O8", "group": "OH", "length_ang": 1.667, "bond_order": 0.72, "charge": -0.92, "hydrogen_bonds_accepted": 0, "angle_from_the_leaving_atom": 120}, {"atoms": "Si6–O9", "group": "OH", "length_ang": 1.663, "bond_order": 0.73, "charge": -0.91, "hydrogen_bonds_accepted": 0, "angle_from_the_leaving_atom": 118}, {"atoms": "Si6–O14", "group": "O(P)", "length_ang": 1.836, "bond_order": 0.49, "charge": -1.0, "hydrogen_bonds_accepted": 0, "angle_from_the_leaving_atom": 90}], "other_changing_bonds": [{"atoms": "O5–H24", "length_ang": 1.175, "bond_order": 0.44}, {"atoms": "O10–H24", "length_ang": 1.245, "bond_order": 0.38}]}, "intermediate 4", "saddle 5", "the products' complex"], "barrier_at_25_C_kJ_per_mol": {"ωB97M-V": 61.9, "PBE0-D3(BJ)": 62.8, "r²SCAN-D4": 57.4, "LC-ωPBE-D3(BJ)": 59.3, "ωB97M-V in C-PCM": 75.1}}, "net_reaction": {"about": "That bond's reaction with the neutral reagent, between separate molecules in the continuum with no explicit water, each at 1 mol/L but for water, which is pure. Against eight measured equilibria, ωB97M-V's net reactions are 28 kJ/mol (109%) too favourable for the four in which HF replaces a borate's OH, and 6 (47%) off on average for the rest.", "smiles": "O=P(O)(O)O + O[Si](O)(O)[O][Sn]([OH])([OH])[OH] >> O=P(O)(O)O[Si](O)(O)O + [OH][Sn]([OH])([OH])[OH]", "free_energy_at_25_C_kJ_per_mol": {"ωB97M-V": 1.0, "PBE0-D3(BJ)": 1.2, "r²SCAN-D4": 1.3, "LC-ωPBE-D3(BJ)": 1.0, "CCSD(T)": 0.4, "ωB97M-V in C-PCM": 0.3}, "energy_without_thermal_terms_by_ωB97M-V_kJ_per_mol": 9.2}, "starts_in_the_search": 10727, "series": ["Si(OH)₃ bound to a metal through O, in which what changes is the group that leaves", "Si(OH)₃–OSn(OH)₃ with each etchant"], "structures_ang": {"the separate cluster": ["O 0.504 0.751 -1.901", "Si 0.842 1.477 -0.471", "O 2.439 1.799 -0.317", "O 0.208 2.984 -0.417", "O 0.300 0.541 0.753", "Sn -0.671 -1.180 0.846", "O -0.505 -1.707 -1.067", "O -2.489 -0.993 1.578", "O 0.161 -2.402 2.144", "H 0.115 -0.151 -1.858", "H 3.061 1.056 -0.338", "H -0.752 3.082 -0.500", "H -1.252 -2.238 -1.394", "H -3.032 -0.382 1.050", "H 1.071 -2.635 1.892"], "the reactants' complex": ["O 1.420 -2.864 -1.521", "Sn 0.525 -1.347 -0.563", "O 2.254 -0.079 -0.641", "O 0.143 -0.471 -2.577", "O -0.620 0.119 0.175", "Si -1.336 1.501 -0.211", "O -0.812 1.848 -1.747", "O -1.046 2.681 0.856", "O -2.976 1.335 -0.362", "O 2.795 1.047 1.510", "P 1.867 1.288 2.681", "O 1.110 -0.040 3.077", "O 2.750 1.492 4.015", "O 0.919 2.449 2.547", "O -1.287 -2.500 -0.753", "O 0.928 -1.917 1.339", "O -3.462 -1.236 -1.312", "H 2.359 -2.665 -1.665", "H 2.255 0.583 -1.353", "H -0.259 0.440 -2.502", "H -0.436 -1.000 -3.153", "H -0.269 2.582 1.490", "H -3.530 1.525 0.410", "H 2.461 0.421 0.263", "H -1.220 2.566 -2.254", "H 3.139 2.380 4.087", "H -1.224 -3.283 -1.326", "H -2.145 -1.997 -1.002", "H 1.621 -2.595 1.387", "H 1.083 -0.782 2.374", "H -3.622 -1.176 -2.267", "H -3.385 -0.304 -1.002"], "saddle 1": ["O -0.138 -2.873 -2.212", "Sn -0.145 -1.315 -0.961", "O 1.864 -1.019 -1.084", "O -0.594 0.149 -2.551", "O -0.326 0.160 0.359", "Si -0.021 1.746 0.446", "O -0.955 2.195 -0.949", "O 1.401 2.391 -0.099", "O -0.832 2.581 1.622", "O 2.959 -0.395 1.186", "P 1.968 -0.113 2.394", "O 1.124 -1.326 2.691", "O 2.972 0.029 3.635", "O 1.254 1.206 2.195", "O -2.316 -1.441 -0.751", "O -0.011 -2.578 0.790", "O -3.392 0.907 -0.878", "H -1.021 -3.095 -2.548", "H 2.323 -1.734 -1.551", "H 0.101 0.254 -3.224", "H -0.731 1.048 -2.116", "H 2.126 2.295 0.536", "H -1.611 3.056 1.297", "H 2.532 -0.654 0.298", "H -0.871 3.105 -1.270", "H 3.473 0.862 3.647", "H -2.784 -0.531 -0.783", "H -2.778 -2.024 -1.377", "H 0.438 -3.429 0.650", "H 0.462 -2.098 1.578", "H -3.877 1.148 -0.074", "H -2.599 1.495 -0.894"], "intermediate 1": ["O -1.340 -2.757 -1.943", "Sn -0.712 -1.354 -0.661", "O 1.245 -1.249 -1.632", "O -1.419 0.071 -2.187", "O -0.179 0.228 0.398", "Si 0.309 1.778 0.259", "O -1.055 2.209 -0.781", "O 1.415 2.247 -0.899", "O -0.127 2.867 1.439", "O 2.973 -0.589 0.133", "P 2.541 -0.046 1.467", "O 1.712 -1.122 2.274", "O 3.788 0.233 2.423", "O 1.842 1.309 1.426", "O -2.690 -1.135 0.192", "O -0.031 -2.495 0.884", "O -3.387 1.335 0.281", "H -1.093 -3.641 -1.626", "H 1.981 -1.014 -0.957", "H -1.305 1.006 -1.802", "H -0.949 0.043 -3.038", "H 2.338 2.154 -0.626", "H 0.467 2.863 2.204", "H 1.518 -2.055 -2.101", "H -1.039 3.098 -1.164", "H 4.357 -0.542 2.571", "H -3.014 -0.161 0.257", "H -3.386 -1.645 -0.256", "H 0.236 -3.389 0.619", "H 1.056 -1.675 1.726", "H -3.485 1.658 1.190", "H -2.567 1.772 -0.072"], "saddle 2": ["O -1.331 -2.787 -1.970", "Sn -0.724 -1.324 -0.734", "O 1.272 -1.257 -1.666", "O -1.392 0.116 -2.131", "O -0.178 0.209 0.414", "Si 0.389 1.727 0.289", "O -1.036 2.133 -0.855", "O 1.428 2.183 -0.932", "O -0.148 2.897 1.336", "O 2.979 -0.563 0.145", "P 2.511 -0.055 1.477", "O 1.663 -1.135 2.244", "O 3.715 0.251 2.472", "O 1.802 1.311 1.425", "O -2.690 -1.160 0.197", "O -0.028 -2.484 0.809", "O -3.395 1.332 0.408", "H -1.099 -3.658 -1.610", "H 1.991 -1.017 -0.986", "H -1.218 1.220 -1.586", "H -0.936 0.085 -2.987", "H 2.367 2.109 -0.709", "H 0.392 2.986 2.135", "H 1.546 -2.081 -2.102", "H -0.989 2.969 -1.343", "H 4.285 -0.514 2.658", "H -3.012 -0.199 0.308", "H -3.398 -1.653 -0.251", "H 0.259 -3.368 0.531", "H 1.015 -1.683 1.668", "H -3.428 1.629 1.330", "H -2.611 1.781 0.018"], "intermediate 2": ["O 0.124 -2.585 -2.470", "Sn 0.152 -1.052 -1.164", "O 2.153 -1.038 -0.743", "O 0.041 0.501 -2.498", "O -0.164 0.124 0.458", "Si 0.295 1.689 0.715", "O -0.759 2.278 -0.785", "O 1.568 2.322 -0.143", "O -0.714 2.634 1.629", "O 0.505 -0.986 2.740", "P 1.813 -0.067 2.721", "O 2.412 0.026 4.071", "O 2.832 -0.728 1.718", "O 1.345 1.289 2.127", "O -2.056 -1.122 -1.188", "O -0.131 -2.769 0.276", "O -3.228 1.196 -0.537", "H 0.090 -2.242 -3.377", "H 2.624 -1.777 -1.160", "H 0.896 0.673 -2.923", "H -1.711 2.025 -0.673", "H 2.424 2.208 0.293", "H -0.511 2.622 2.575", "H -0.033 -0.730 1.940", "H -0.455 1.742 -1.588", "H 2.542 -0.860 0.741", "H -2.527 -0.269 -0.961", "H -2.440 -1.452 -2.018", "H 0.085 -3.634 -0.114", "H 0.376 -2.711 1.106", "H -3.609 1.198 0.357", "H -3.941 1.494 -1.124"], "saddle 3": ["O 0.073 -2.561 -2.621", "Sn 0.175 -1.115 -1.234", "O 2.174 -1.056 -0.835", "O -0.046 0.472 -2.492", "O -0.220 0.125 0.434", "Si 0.283 1.719 0.689", "O -0.809 2.239 -0.779", "O 1.534 2.316 -0.218", "O -0.701 2.673 1.613", "O 0.518 -1.041 2.395", "P 1.771 -0.133 2.616", "O 2.278 -0.065 4.007", "O 2.920 -0.674 1.660", "O 1.335 1.267 2.053", "O -2.006 -1.272 -1.125", "O 0.216 -2.710 0.315", "O -3.208 1.026 -0.480", "H 0.664 -3.298 -2.397", "H 2.626 -0.403 -1.393", "H 0.756 0.638 -3.013", "H -1.751 1.956 -0.646", "H 2.402 2.197 0.193", "H -0.483 2.667 2.557", "H -0.005 -0.503 1.426", "H -0.509 1.706 -1.589", "H 2.642 -0.823 0.697", "H -2.495 -0.426 -0.895", "H -2.427 -1.647 -1.917", "H 0.412 -2.350 1.221", "H -0.601 -3.233 0.392", "H -3.573 1.020 0.421", "H -3.946 1.289 -1.055"], "intermediate 3": ["O -2.110 1.814 2.689", "Sn -0.572 1.047 1.650", "O 0.763 2.497 2.037", "O -1.249 2.112 -0.139", "O 0.855 0.173 0.255", "Si 1.171 -1.425 -0.258", "O 1.813 -1.678 1.527", "O 0.026 -2.561 0.092", "O 2.698 -1.813 -0.741", "O -0.664 1.036 -2.429", "P -0.735 -0.475 -2.397", "O -1.871 -1.051 -1.580", "O -0.844 -0.930 -3.926", "O 0.624 -1.092 -1.899", "O -2.030 -0.396 0.897", "O 0.143 -0.377 2.933", "O 1.736 1.866 -1.455", "H -1.801 2.530 3.267", "H 1.665 2.211 1.824", "H -2.198 2.323 -0.120", "H -1.054 1.697 -1.050", "H -0.693 -2.614 -0.559", "H 2.821 -1.809 -1.701", "H 1.237 0.888 -0.376", "H 1.968 -2.598 1.798", "H -0.908 -1.891 -4.055", "H -2.001 -0.640 -0.101", "H -2.026 -1.238 1.385", "H -0.559 -0.881 3.374", "H 1.166 -1.252 2.206", "H 1.693 2.777 -1.125", "H 0.937 1.752 -2.024"], "saddle 4": ["O -2.064 1.736 2.751", "Sn -0.562 1.070 1.612", "O 0.767 2.497 2.068", "O -1.255 2.134 -0.155", "O 0.841 0.187 0.251", "Si 1.180 -1.448 -0.193", "O 1.724 -1.668 1.518", "O 0.013 -2.602 0.059", "O 2.705 -1.804 -0.731", "O -0.656 1.036 -2.417", "P -0.719 -0.478 -2.376", "O -1.870 -1.041 -1.567", "O -0.831 -0.934 -3.906", "O 0.630 -1.094 -1.871", "O -1.998 -0.396 0.899", "O 0.207 -0.403 2.901", "O 1.746 1.858 -1.475", "H -1.758 2.455 3.328", "H 1.647 2.284 1.718", "H -2.203 2.349 -0.139", "H -1.056 1.711 -1.068", "H -0.662 -2.657 -0.636", "H 2.799 -1.777 -1.695", "H 1.231 0.884 -0.392", "H 1.851 -2.588 1.795", "H -0.877 -1.897 -4.034", "H -1.976 -0.650 -0.103", "H -2.003 -1.231 1.399", "H -0.460 -0.955 3.343", "H 0.959 -1.091 2.308", "H 1.709 2.772 -1.155", "H 0.941 1.741 -2.036"], "intermediate 4": ["O 1.339 -2.731 -2.242", "Sn 0.459 -1.445 -0.994", "O 2.182 -1.357 0.230", "O 1.286 0.247 -2.085", "O -0.455 0.099 0.089", "Si -0.147 1.775 0.914", "O 0.197 3.323 1.562", "O 1.201 1.833 -0.088", "O -1.676 2.144 0.320", "O -0.723 -1.461 2.704", "P 0.344 -0.346 3.108", "O 0.265 -0.145 4.583", "O 1.708 -0.729 2.549", "O -0.131 1.000 2.402", "O -2.374 1.095 -2.120", "O -0.461 -2.654 0.339", "O -1.299 -1.229 -2.231", "H -2.175 1.496 -1.236", "H 2.897 -0.787 -0.101", "H 2.168 0.088 -2.464", "H 1.366 1.002 -1.409", "H 1.746 2.627 0.024", "H -1.963 3.048 0.520", "H -1.344 -0.202 0.336", "H -0.195 3.502 2.428", "H 1.974 -1.067 1.258", "H 0.773 -2.936 -3.004", "H -3.341 1.066 -2.183", "H -0.100 -3.554 0.338", "H -0.583 -1.925 1.824", "H -1.746 -0.299 -2.205", "H -1.192 -1.478 -3.166"], "saddle 5": ["O 0.533 -2.516 -2.643", "Sn 0.032 -1.330 -1.106", "O 1.920 -0.615 -0.778", "O -0.390 0.261 -2.557", "O -0.531 0.080 0.249", "Si 0.297 1.897 1.235", "O -1.307 2.277 1.018", "O 1.364 1.914 0.000", "O 0.694 3.332 2.009", "O 0.452 -1.707 2.663", "P 1.446 -0.505 2.799", "O 2.009 -0.427 4.165", "O 2.583 -0.670 1.725", "O 0.653 0.809 2.451", "O -2.158 -1.761 -1.452", "O -0.065 -2.725 0.389", "O -2.152 1.921 -1.617", "H -0.225 -3.043 -2.944", "H 2.592 -0.888 -1.421", "H -1.084 0.938 -2.241", "H -0.649 -0.041 -3.443", "H 1.611 1.061 -0.430", "H 1.621 3.432 2.264", "H -1.396 -0.109 0.641", "H -1.549 3.136 1.398", "H 2.343 -0.705 0.736", "H -2.582 -2.272 -0.739", "H -2.712 -0.972 -1.587", "H 0.436 -3.532 0.194", "H 0.265 -2.112 1.729", "H -1.890 2.076 -0.678", "H -2.161 2.798 -2.031"], "the products' complex": ["O 0.214 -2.568 -2.442", "Sn -0.437 -1.386 -0.949", "O 1.283 -0.259 -0.738", "O -1.183 -0.012 -2.488", "O -1.646 -0.282 0.246", "Si 0.454 2.256 1.433", "O 1.554 2.274 0.233", "O -1.073 2.141 0.892", "O 0.537 3.636 2.287", "O 0.583 -1.516 2.799", "P 1.602 -0.334 2.731", "O 2.368 -0.175 3.984", "O 2.536 -0.560 1.489", "O 0.731 0.947 2.407", "O -2.344 -2.537 -1.367", "O -0.072 -2.639 0.637", "O -1.404 2.504 -1.866", "H 1.184 -2.576 -2.470", "H 1.867 -0.378 -1.505", "H -0.703 -0.079 -3.331", "H -1.239 0.977 -2.251", "H -1.357 1.192 0.661", "H 1.392 3.950 2.619", "H -1.841 -0.766 1.064", "H 1.541 1.441 -0.303", "H 2.078 -0.519 0.575", "H -3.157 -2.005 -1.306", "H -2.379 -2.991 -2.227", "H 0.556 -3.344 0.413", "H 0.319 -1.974 1.898", "H -1.286 2.550 -0.890", "H -0.678 3.032 -2.234"], "saddle 6": ["O -0.191 -2.397 -2.697", "Sn -0.036 -1.142 -1.154", "O 1.950 -1.116 -0.783", "O -0.098 0.614 -2.393", "O -0.292 0.143 0.472", "Si 0.348 1.697 0.802", "O -0.580 2.301 -0.592", "O 1.772 2.172 0.076", "O -0.495 2.692 1.834", "O 0.186 -1.189 2.411", "P 1.525 -0.445 2.732", "O 1.973 -0.520 4.145", "O 2.652 -1.090 1.803", "O 1.292 1.010 2.220", "O -2.178 -1.085 -1.173", "O -0.221 -2.767 0.320", "O -3.073 1.241 -0.650", "H 0.645 -2.867 -2.853", "H 2.422 -1.799 -1.288", "H 0.714 0.784 -2.903", "H -0.276 1.436 -1.787", "H 2.559 1.961 0.597", "H -0.220 2.610 2.759", "H -0.213 -0.526 1.435", "H -0.466 3.244 -0.781", "H 2.419 -1.124 0.827", "H -2.595 -0.155 -0.986", "H -2.584 -1.435 -1.985", "H -0.029 -2.429 1.240", "H -1.093 -3.200 0.352", "H -3.593 1.625 -1.373", "H -2.224 1.755 -0.627"]}, "run_times": ["search by a learned potential (OrbMol-v2) plus a model of solvation (32 atoms): 716 s on 32 vCPUs (AMD EPYC).", "convergence of saddles, with the descents to their ends, by B3LYP-D4 in C-PCM water, in PySCF, 12 runs (32 atoms): 773 to 1,699 s each on 16 vCPUs (AMD EPYC, Intel Xeon).", "relaxation of the lowest candidates by B3LYP-D4 in C-PCM water, in PySCF, 12 runs (32 atoms): 146 to 1,248 s each on 16 vCPUs (AMD EPYC, Intel Xeon).", "search by a learned potential (OrbMol-v2) plus a model of solvation, 6 runs (14 to 32 atoms): 173 to 2,744 s each on 16 vCPUs (AMD EPYC, Intel Xeon).", "vibrations by B3LYP-D4 in C-PCM water, in PySCF, 18 runs (32 atoms): 1,063 to 1,695 s each on 32 vCPUs (AMD EPYC, Intel Xeon).", "def2-TZVPD single points in PySCF, in four functionals in SMD water, and in ωB97M-V also in C-PCM and a vacuum, 19 runs (32 atoms): 1,195 to 2,638 s each on 8 vCPUs (AMD EPYC).", "relaxation of the lowest candidates by B3LYP-D4 in C-PCM water, in PySCF, 2 runs (14 to 15 atoms): 173 to 231 s each on 8 vCPUs (AMD EPYC, Intel Xeon).", "vibrations by B3LYP-D4 in C-PCM water, in PySCF, 4 runs (14 to 17 atoms): 196 to 227 s each on 16 vCPUs (AMD EPYC).", "relaxation of the lowest candidates by B3LYP-D4 in C-PCM water, in PySCF, 4 runs (8 to 17 atoms): 66 to 276 s each on 4 vCPUs (AMD EPYC, Intel Xeon).", "def2-TZVPD single points in PySCF, in four functionals in SMD water, and in ωB97M-V also in C-PCM and a vacuum, 6 runs (8 to 17 atoms): 89 to 347 s each on 4 vCPUs (AMD EPYC, Intel Xeon).", "search by a learned potential (OrbMol-v2) plus a model of solvation, 2 runs (8 to 9 atoms): 143 to 161 s each on 4 vCPUs (AMD EPYC).", "vibrations by B3LYP-D4 in C-PCM water, in PySCF, 2 runs (8 to 9 atoms): 79 to 149 s each on 4 vCPUs (AMD EPYC, Intel Xeon)."]}